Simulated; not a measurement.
{"material": "amorphous SiO₂/largely crystalline HfO₂ with an oxide layer of 50% Gd and 50% Ti", "family": "dipole layers between amorphous silica and largely crystalline hafnia", "design": {"dopant": "Gd", "codopant": "Ti", "share": 50}, "added_cations_1e14_per_cm2": {"Gd": 3.63, "Ti": 3.63}, "method": "Learned potentials made this structure. NEP89 quenched the two films, and PET-MAD relaxed them, and then, with every mass set to 25 u, melted the middle of the stack at 5000 K, held it at 3200 K for 4.5 ps, cooled it to 1400 K in 9 ps and then to 100 K, and relaxed it. r²SCAN in VASP at 420 eV (PAW, Γ point, dipole correction) then relaxed it for up to 12 steps, towards 0.12 eV/Å. Atoms tagged 0 stayed where the potentials put them, and those tagged 2 moved as one body. A threshold shift is the vacuum step of a blank, which is the same stack with a layer of HfO₂, less this stack's. The learned potential is poor for open 4f shells, so it melted Y in place of Gd, and only the DFT relaxation tells the two apart. There Gd is trivalent, with its 4f electrons held in the core, so their levels are left out of the gap. Our DFT code has no PAW file of Eu, Gd or Yb with 4f in the core, so VASP calculated these cells. The undoped ones are our DFT code's.", "check_against_measurements": "This method missed its check: for six elements, differences between mean shifts were 0.32 V off, where 0.25 was allowed and predicting no change gives 0.44. That supports a large change's direction, and not its size. The other quantities are unchecked. Measured with Gd alone, in other stacks: about −0.35 V from a cap of unknown dose, though +0.11 V without the gate's silicon overlayer (Caraveo-Frescas et al., Applied Physics Letters, 2012). Measured with Ti alone, in other stacks: about +0.25 V for 1 nm of its oxide (Maeng et al., Applied Physics Letters 96, 082905, 2010).", "limits": "There is no silicon channel, gate metal or fixed charge, and the layer was put at the interface by hand. The potentials have no explicit long-range electrostatics. PET-MAD's energies favour large dipoles more than r²SCAN's do, so it probably exaggerates differences between layers. The slab's free faces can set its gap. The melt's height is fixed by an assumed volume for each oxide, which the added thickness mostly repeats.", "note": "This is one small glass. Its step scatters from glass to glass by 0.6 to 1.2 V, depending on the layer, so only the mean of many is a prediction. A state's shares are of its weight inside VASP's PAW spheres, and another division would give other shares.", "zero_of_the_shifts": "The blank only adds HfO₂ to HfO₂, which should shift nothing, yet its vacuum step lies 0.26 ± 0.05 V from that of the stack with no layer, for an unknown cause. So the zero of these shifts is unsure by about that much, and those from the blank were mostly more negative than the measured ones.", "threshold_shift_of_all_cells_V": {"mean": -0.309, "standard_error": 0.072, "cells": 126, "mean_from_the_stack_with_no_layer": -0.04}, "r2SCAN": {"vacuum_step_hafnia_less_silica_eV": -0.607, "slab_gap_eV": 3.036, "highest_filled_state_shares": {"O": 0.94, "Si": 0.0, "Hf": 0.06, "Ti": 0.0, "Gd": 0.0}, "lowest_empty_state_shares": {"O": 0.09, "Si": 0.01, "Hf": 0.01, "Ti": 0.88, "Gd": 0.0}, "threshold_shift_V": -0.943, "largest_force_left_eV_per_angstrom": 0.079, "dopants": {"Gd": {"effective_coordination_number": 5.24, "oxygen_bond_angstrom": 2.254, "share_of_its_oxygens_on_Si": 0.37, "share_of_its_oxygens_on_Hf": 0.53}, "Ti": {"effective_coordination_number": 3.76, "oxygen_bond_angstrom": 1.842, "share_of_its_oxygens_on_Si": 0.5, "share_of_its_oxygens_on_Hf": 0.14}}, "Si_O_Si_bridges": 40, "oxygens_on_one_Si": 16, "O_O_bonds": 0}, "structure_from_the_learned_potentials": {"cell_angstrom": [10.5, 10.5, 29.0], "elements": "O O Si O O O O O O O Si O O O Si Si O O Si Si O O Si Si O O Si O Si Si O Si Si Si Si Si O Si Si O Si O Si O O O O O Si O O O O O O Si O O O O O O O Si O O Si O O O O O Hf O O Hf O O O O O Hf Hf Hf O Hf O O O O Hf O O O Hf O O Hf Hf O O O O O O O Hf O O O Hf Hf Hf O O O O O O O O Hf O O O Hf Hf Hf O Hf O Hf O O Hf O O O O Hf Hf Hf O O O O O O O O Ti Gd O O O Gd Ti O O O O O Gd Ti Gd Ti", "tags": "0101110100101101000010010111110001110000000001010000111101111101111110002112122122111122222122111122112112122111211221212211211212222112112212211111111111111111111111", "positions_angstrom": [[8.918, 8.432, 8.27], [1.939, 8.47, 11.694], [9.775, 1.052, 7.036], [7.925, 10.114, 10.041], [8.533, 1.341, 12.966], [5.75, 0.634, 11.148], [4.837, 8.443, 7.868], [0.342, 6.598, 12.668], [6.283, 1.078, 8.484], [0.777, 1.049, 6.449], [3.829, 5.368, 16.491], [5.702, 6.305, 5.439], [1.088, 10.211, 10.086], [5.115, 6.698, 9.867], [7.134, 6.383, 6.312], [7.834, 0.39, 14.099], [3.78, 4.45, 5.184], [2.109, 9.531, 5.324], [1.842, 8.138, 6.165], [5.511, 2.351, 7.838], [7.858, 9.387, 13.474], [2.535, 3.349, 7.138], [4.111, 5.93, 5.835], [7.989, 3.843, 10.32], [6.579, 3.515, 7.615], [8.677, 0.421, 15.553], [0.516, 1.167, 9.814], [1.835, 4.076, 11.745], [8.293, 7.976, 14.203], [8.572, 8.616, 9.849], [4.159, 5.885, 7.459], [8.142, 3.76, 7.337], [2.794, 3.078, 8.707], [9.55, 2.434, 12.392], [2.163, 5.263, 10.713], [0.589, 7.439, 11.337], [8.94, 2.442, 6.737], [2.239, 0.499, 6.022], [9.228, 8.556, 6.679], [8.087, 7.658, 5.91], [5.133, 6.892, 8.302], [8.111, 5.044, 6.312], [3.501, 2.99, 5.874], [4.367, 2.756, 8.907], [4.866, 2.257, 6.364], [0.018, 1.738, 11.261], [2.849, 6.98, 5.516], [6.91, 4.969, 10.678], [3.508, 9.333, 8.197], [3.264, 0.193, 7.303], [6.653, 6.576, 7.854], [2.259, 8.384, 7.734], [7.517, 7.533, 10.383], [9.882, 8.373, 10.787], [10.48, 3.039, 13.552], [2.404, 9.848, 10.93], [0.204, 7.961, 6.222], [2.59, 4.529, 9.353], [7.539, 2.292, 10.346], [5.777, 6.84, 12.317], [2.286, 5.703, 16.112], [7.992, 4.122, 14.659], [8.663, 4.085, 8.848], [6.874, 0.846, 10.0], [3.547, 9.578, 9.799], [8.95, 3.827, 11.695], [6.386, 6.504, 10.877], [1.764, 2.05, 9.344], [1.0, 6.33, 10.227], [9.102, 10.183, 6.427], [2.8, 1.732, 5.091], [9.939, 0.973, 8.656], [10.311, 7.954, 23.482], [5.109, 9.605, 16.919], [1.482, 2.909, 19.203], [6.81, 2.706, 23.485], [1.702, 8.792, 15.545], [1.563, 3.999, 23.856], [3.31, 1.23, 22.095], [4.937, 10.216, 20.081], [10.309, 9.205, 21.899], [3.31, 2.704, 23.483], [6.212, 7.865, 17.043], [10.048, 8.882, 19.734], [6.269, 0.912, 14.155], [10.4, 9.502, 16.295], [8.561, 1.56, 23.909], [3.31, 6.481, 22.097], [6.812, 6.48, 22.096], [8.559, 9.249, 23.857], [8.561, 5.368, 22.384], [8.711, 10.345, 20.348], [10.311, 6.483, 22.093], [1.559, 1.558, 23.907], [5.054, 1.094, 18.194], [8.576, 5.067, 20.259], [1.396, 10.494, 20.162], [10.28, 4.091, 19.635], [3.311, 7.955, 23.484], [5.06, 1.558, 23.908], [1.411, 7.961, 20.014], [2.856, 0.587, 11.886], [10.31, 1.232, 22.096], [7.24, 5.974, 17.767], [5.124, 5.282, 20.276], [5.061, 6.808, 23.909], [6.944, 6.179, 19.697], [6.81, 9.204, 21.9], [10.31, 3.956, 21.902], [8.359, 7.795, 19.955], [6.942, 9.496, 19.755], [1.2, 1.143, 18.466], [6.812, 7.953, 23.484], [3.506, 5.177, 18.111], [3.07, 0.295, 18.382], [5.056, 3.999, 23.857], [8.557, 4.0, 23.859], [10.316, 5.268, 18.101], [6.811, 1.231, 22.097], [3.99, 1.288, 16.249], [8.563, 6.808, 23.909], [5.06, 0.118, 22.384], [9.801, 8.307, 14.782], [4.373, 2.61, 19.124], [3.31, 3.955, 21.899], [3.437, 4.153, 19.785], [8.148, 1.064, 17.584], [1.559, 0.119, 22.381], [1.559, 5.187, 20.201], [5.06, 5.369, 22.384], [5.06, 9.249, 23.857], [8.559, 0.12, 22.384], [6.81, 3.954, 21.901], [5.857, 7.829, 19.15], [3.016, 9.217, 19.784], [1.558, 9.249, 23.855], [9.975, 0.12, 18.15], [0.001, 8.173, 17.752], [3.31, 9.203, 21.9], [10.31, 2.704, 23.485], [3.129, 9.757, 16.544], [1.56, 5.369, 22.384], [1.559, 6.808, 23.909], [6.845, 1.036, 19.076], [10.067, 5.472, 15.18], [4.48, 4.005, 15.811], [9.221, 2.788, 18.124], [6.447, 1.971, 16.721], [3.373, 6.979, 14.011], [3.258, 6.171, 11.438], [4.021, 7.42, 12.522], [2.045, 2.458, 12.9], [3.001, 8.325, 17.975], [4.112, 2.078, 13.668], [8.3, 6.623, 13.326], [8.684, 4.669, 16.727], [4.839, 0.504, 12.707], [7.632, 9.472, 17.802], [4.46, 9.329, 12.938], [1.355, 0.531, 16.516], [4.834, 6.615, 16.389], [7.337, 7.78, 15.469], [1.255, 6.872, 14.587], [5.09, 2.325, 15.329], [1.577, 6.554, 18.243], [9.15, 5.011, 13.705]]}, "structure_after_r2SCAN": {"cell_angstrom": [10.5, 10.5, 29.0], "elements": "O O Si O O O O O O O Si O O O Si Si O O Si Si O O Si Si O O Si O Si Si O Si Si Si Si Si O Si Si O Si O Si O O O O O Si O O O O O O Si O O O O O O O Si O O Si O O O O O Hf O O Hf O O O O O Hf Hf Hf O Hf O O O O Hf O O O Hf O O Hf Hf O O O O O O O Hf O O O Hf Hf Hf O O O O O O O O Hf O O O Hf Hf Hf O Hf O Hf O O Hf O O O O Hf Hf Hf O O O O O O O O Ti Gd O O O Gd Ti O O O O O Gd Ti Gd Ti", "tags": "0101110100101101000010010111110001110000000001010000111101111101111110002112122122111122222122111122112112122111211221212211211212222112112212211111111111111111111111", "positions_angstrom": [[8.918, 8.432, 8.27], [1.883, 8.442, 11.7], [9.775, 1.052, 7.036], [7.877, 10.075, 10.035], [8.47, 1.24, 12.96], [5.716, 0.648, 11.136], [4.837, 8.443, 7.868], [0.249, 6.536, 12.602], [6.283, 1.078, 8.484], [0.777, 1.049, 6.449], [3.687, 5.194, 16.503], [5.702, 6.305, 5.439], [1.089, 10.184, 10.05], [5.103, 6.675, 9.865], [7.134, 6.383, 6.312], [7.75, 0.289, 14.092], [3.78, 4.45, 5.184], [2.109, 9.531, 5.324], [1.842, 8.138, 6.165], [5.511, 2.351, 7.838], [7.734, 9.29, 13.461], [2.535, 3.349, 7.138], [4.111, 5.93, 5.835], [7.981, 3.809, 10.315], [6.579, 3.515, 7.615], [8.552, 0.298, 15.557], [0.517, 1.145, 9.812], [1.73, 4.071, 11.724], [8.146, 7.87, 14.188], [8.54, 8.589, 9.844], [4.159, 5.885, 7.459], [8.142, 3.76, 7.337], [2.794, 3.078, 8.707], [9.49, 2.338, 12.396], [2.117, 5.252, 10.701], [0.542, 7.42, 11.312], [8.94, 2.442, 6.737], [2.239, 0.499, 6.022], [9.228, 8.556, 6.679], [8.087, 7.658, 5.91], [5.133, 6.892, 8.302], [8.111, 5.044, 6.312], [3.501, 2.99, 5.874], [4.367, 2.756, 8.907], [4.866, 2.257, 6.364], [-0.015, 1.673, 11.264], [2.849, 6.98, 5.516], [6.89, 4.922, 10.674], [3.508, 9.333, 8.197], [3.264, 0.193, 7.303], [6.653, 6.576, 7.854], [2.259, 8.384, 7.734], [7.503, 7.484, 10.372], [9.85, 8.374, 10.778], [10.407, 2.917, 13.575], [2.38, 9.803, 10.926], [0.204, 7.961, 6.222], [2.583, 4.522, 9.355], [7.564, 2.25, 10.329], [5.753, 6.772, 12.326], [2.163, 5.486, 16.032], [7.82, 4.002, 14.551], [8.663, 4.085, 8.848], [6.855, 0.824, 9.999], [3.533, 9.538, 9.804], [8.929, 3.757, 11.699], [6.368, 6.461, 10.882], [1.762, 2.048, 9.355], [0.991, 6.342, 10.183], [9.102, 10.183, 6.427], [2.8, 1.732, 5.091], [9.939, 0.973, 8.656], [10.115, 7.699, 23.454], [4.954, 9.428, 16.942], [1.288, 2.712, 19.199], [6.614, 2.451, 23.457], [1.542, 8.684, 15.523], [1.368, 3.744, 23.829], [3.115, 0.976, 22.067], [4.749, 9.997, 20.082], [10.113, 8.951, 21.871], [3.115, 2.45, 23.455], [6.075, 7.694, 17.034], [9.858, 8.68, 19.714], [6.191, 0.822, 14.152], [10.25, 9.367, 16.301], [8.365, 1.306, 23.881], [3.115, 6.227, 22.069], [6.616, 6.226, 22.069], [8.363, 8.994, 23.829], [8.365, 5.114, 22.356], [8.526, 10.127, 20.32], [10.116, 6.228, 22.065], [1.364, 1.304, 23.879], [4.878, 0.902, 18.191], [8.377, 4.86, 20.24], [1.217, 10.277, 20.153], [10.071, 3.875, 19.621], [3.115, 7.7, 23.456], [4.864, 1.304, 23.88], [1.222, 7.764, 19.994], [2.82, 0.545, 11.88], [10.114, 0.977, 22.068], [7.068, 5.816, 17.756], [4.931, 5.065, 20.256], [4.865, 6.554, 23.881], [6.761, 5.984, 19.689], [6.614, 8.95, 21.872], [10.114, 3.701, 21.874], [8.183, 7.582, 19.932], [6.75, 9.286, 19.752], [1.05, 0.946, 18.482], [6.616, 7.699, 23.456], [3.302, 4.976, 18.102], [2.914, 0.105, 18.389], [4.861, 3.745, 23.829], [8.361, 3.746, 23.831], [10.111, 5.042, 18.083], [6.615, 0.977, 22.069], [3.856, 1.112, 16.238], [8.367, 6.554, 23.881], [4.865, -0.136, 22.356], [9.641, 8.199, 14.789], [4.156, 2.417, 19.078], [3.114, 3.7, 21.871], [3.238, 3.952, 19.772], [7.986, 0.862, 17.629], [1.364, -0.136, 22.354], [1.364, 4.97, 20.185], [4.864, 5.114, 22.356], [4.864, 8.994, 23.829], [8.363, -0.135, 22.356], [6.614, 3.699, 21.873], [5.695, 7.633, 19.128], [2.832, 9.011, 19.768], [1.363, 8.995, 23.827], [9.818, -0.051, 18.148], [-0.178, 8.015, 17.729], [3.115, 8.949, 21.872], [10.115, 2.45, 23.457], [2.978, 9.594, 16.553], [1.364, 5.114, 22.356], [1.364, 6.554, 23.881], [6.654, 0.809, 19.076], [9.9, 5.362, 15.159], [4.39, 3.853, 15.848], [9.026, 2.586, 18.173], [6.319, 1.804, 16.747], [3.324, 6.94, 14.037], [3.227, 6.133, 11.436], [4.0, 7.366, 12.54], [1.99, 2.428, 12.905], [2.812, 8.156, 17.954], [4.063, 2.0, 13.664], [8.202, 6.549, 13.259], [8.476, 4.476, 16.69], [4.796, 0.464, 12.698], [7.486, 9.275, 17.801], [4.418, 9.271, 12.897], [1.209, 0.372, 16.542], [4.671, 6.46, 16.43], [7.157, 7.624, 15.42], [1.149, 6.762, 14.557], [4.993, 2.174, 15.361], [1.371, 6.349, 18.22], [9.009, 4.928, 13.658]]}, "run_times": ["melt and quench of 2 cells with the learned potential PET-MAD, 64 runs (166 atoms): 3,699 to 5,642 s each on 4 vCPUs (AMD EPYC).", "r²SCAN relaxation in VASP, 128 runs (166 atoms): 1,316 to 18,866 s each on 16 vCPUs (AMD EPYC, Intel Xeon).", "HSE06 single point in VASP, 4 runs (166 atoms): 1,279 to 2,992 s each on 16 vCPUs (AMD EPYC, Intel Xeon)."]}